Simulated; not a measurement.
{"material": "monolayer MoS₂ on 1T-TaS₂", "family": "contacts to monolayer semiconductors", "design": {"channel": "MoS2", "contact": "1T-TaS2", "face": null}, "system": "monolayer MoS₂ on 1T-TaS₂", "channel": "MoS₂", "contact": "1T-TaS₂", "contact_structure": "1T", "contact_face": "(0001)", "method": "One unstrained sheet on a slab of the contact, relaxed in r²SCAN+rVV10 by our DFT code, with 0.1 eV of Gaussian smearing, from a structure that the learned potential PET-MAD had chosen and relaxed. The Fermi level and the electrostatic potential are from r²SCAN+rVV10 single points in our DFT code. The work of separation is from r²SCAN+rVV10 single points on the whole and its two parts, in our DFT code. The free sheet's HSE06 band edges, from our DFT code, with corrections for spin–orbit coupling and the k-mesh from r²SCAN+rVV10 in VASP 6.6.1 (our patched build), are placed by the electrostatic potential at the sheet's innermost atoms. The values are the cells' weighted mean. The contact's top face has distorted and its underside hasn't, so the change in the vacuum level is counted from that top face, with the sheet removed and the contact's atoms left in place. That face's work function is from a single point on each bare slab, in r²SCAN+rVV10 in our DFT code, and wasn't checked against experiment.", "check_against_measurements": {"summary": "Against published spectra of 18 monolayers on clean conductors (such as those of Bruix et al.), hole barriers were 0.20 eV off (root mean square, and 0.64 at worst), and the change from one channel to another 0.13 eV off, while three monolayer transistors' electron barriers (Xing et al. and Liu et al.) were 0.16 to 0.63 eV under the calculated ones. The change from one contact to another is much less sure: in those spectra it was 0.23 eV off, no better than predicting no change (0.20), and in devices, mostly of thicker flakes that were calculated as one sheet, it was 0.34 eV off against 0.42, a gain that rests on one laboratory's series, with only 5 of 14 large calculated changes measured at half their size or more. One more measured contact gave no result, as its relaxation didn't settle. A later comparison, with one spectrum each of MoSSe, WSSe, PtTe₂, phosphorene, arsenene and PbI₂ (such as that of Sakano et al.), was worse: their hole barriers were 0.38 eV off (0.73 for phosphorene), and a change of channel 0.41 eV, against 0.73 for predicting none. Beyond those, only the dichalcogenides of Mo and W, PtSe₂, InSe and GaSe were compared. The other properties, the metallic compounds and most of the other contacts weren't.", "properties": {"electron barrier": {"bar": "missed, with an error of 0.23 eV in a change of contact in spectra, against 0.20 for predicting no change, though it met the bar in devices and, over all the spectra, for a change of channel", "least_change_taken_as_resolved": "0.45 eV"}, "hole barrier": {"bar": "missed, with an error of 0.23 eV in a change of contact in spectra, against 0.20 for predicting no change, though it met the bar in devices and, over all the spectra, for a change of channel", "least_change_taken_as_resolved": "0.45 eV"}}, "failed": {"a barrier's change between two contacts, against spectra": "an error in a change of 0.23 eV, against a bar of 0.40 and 0.20 for predicting no change, though it beat that against devices"}}, "limits": "This is an ideal, clean and static contact to an undoped sheet, unlike a metal that is evaporated straight onto one. The free sheet's edges are moved rigidly, which leaves out the contact's screening of the gap and the mixing of their states. Barriers read from transistors can be far lower. Only pure Fe, Co and Ni have spin, and no charge density wave is looked for, though a contact's free top layer can relax into one. The sheet can shift one thin slab's work function by up to about 0.3 eV.", "definitions": "The electron barrier is the sheet's conduction edge less the Fermi level, and the hole barrier the Fermi level less its valence edge. The spacing is between the two facing planes of atoms. The work of separation parts the two without letting either relax.", "free_sheet": {"structure": "2H", "lattice_A": [3.172, 3.172], "ionisation_energy_eV": 6.305, "electron_affinity_eV": 4.228}, "values": {"electron_barrier_eV": 1.059, "hole_barrier_eV": 1.019, "work_function_of_slab_underside_eV": 5.196, "work_function_of_bare_top_face_eV": 5.355, "vacuum_level_change_on_adding_sheet_eV": -0.065, "rigid_work_of_separation_J_per_m2": 0.309, "spacing_between_outer_planes_A": 3.256}, "cells": [{"contact_thickness": "2 layers", "contact_strains": [-0.0189, -0.0189], "area_A2": 113.3, "weight": 0.589, "values": {"electron_barrier_eV": 0.986, "hole_barrier_eV": 1.091, "work_function_of_slab_underside_eV": 5.186, "work_function_of_bare_top_face_eV": 5.302, "vacuum_level_change_on_adding_sheet_eV": -0.082, "rigid_work_of_separation_J_per_m2": 0.319, "spacing_between_outer_planes_A": 3.24}, "largest_force_eV_per_A": 0.015, "structure_from_learned_potential": {"cell_A": [[-3.172, 10.989, 0.0], [-7.931, -8.242, 0.0], [0.0, 0.0, 29.827]], "symbols": ["Mo", "S", "S", "Mo", "S", "S", "Mo", "S", "S", "Mo", "S", "S", "Mo", "S", "S", "Mo", "S", "S", "Mo", "S", "S", "Mo", "S", "S", "Mo", "S", "S", "Mo", "S", "S", "Mo", "S", "S", "Mo", "S", "S", "Mo", "S", "S", "S", "S", "S", "S", "S", "S", "S", "S", "S", "S", "S", "S", "Ta", "Ta", "Ta", "Ta", "Ta", "Ta", "Ta", "Ta", "Ta", "Ta", "Ta", "Ta", "S", "S", "S", "S", "S", "S", "S", "S", "S", "S", "S", "S", "S", "S", "S", "S", "S", "S", "S", "S", "S", "S", "S", "S", "Ta", "Ta", "Ta", "Ta", "Ta", "Ta", "Ta", "Ta", "Ta", "Ta", "Ta", "Ta", "S", "S", "S", "S", "S", "S", "S", "S", "S", "S", "S", "S"], "positions_A": [[-13.662, -3.307, 21.268], [-13.667, -1.473, 22.822], [-13.662, -1.477, 19.709], [-15.254, -0.561, 21.263], [-15.257, 1.269, 22.823], [-15.26, 1.269, 19.711], [-16.845, 2.185, 21.268], [-16.842, 4.018, 22.827], [-16.843, 4.019, 19.72], [-12.081, -0.559, 21.264], [-12.083, 1.272, 22.822], [-12.083, 1.274, 19.708], [-13.67, 2.184, 21.266], [-13.666, 4.017, 22.823], [-13.669, 4.011, 19.712], [-15.253, 4.931, 21.27], [-15.25, 6.766, 22.824], [-15.247, 6.76, 19.712], [-10.497, 2.192, 21.265], [-10.496, 4.023, 22.82], [-10.491, 4.024, 19.707], [-12.081, 4.934, 21.262], [-12.081, 6.766, 22.818], [-12.082, 6.764, 19.705], [-13.666, 7.681, 21.263], [-13.669, 9.514, 22.82], [-13.667, 9.518, 19.707], [-7.324, 2.191, 21.271], [-7.323, 4.025, 22.825], [-7.313, 4.024, 19.717], [-8.908, 4.938, 21.263], [-8.912, 6.769, 22.819], [-8.907, 6.77, 19.705], [-10.498, 7.682, 21.26], [-10.502, 9.512, 22.821], [-10.504, 9.52, 19.71], [-12.085, 10.433, 21.264], [-12.086, 12.264, 22.824], [-12.082, 12.274, 19.713], [0.003, 0.009, 16.396], [-1.605, 5.494, 16.324], [-2.376, 2.313, 16.371], [-3.149, -0.896, 16.365], [-3.978, -4.097, 16.341], [-3.96, 7.809, 16.409], [-4.786, 4.6, 16.284], [-5.551, 1.375, 16.256], [-6.319, -1.839, 16.352], [-7.147, -5.052, 16.384], [-7.941, 3.652, 16.33], [-8.719, 0.419, 16.317], [-1.791, 0.495, 14.806], [-3.483, 6.074, 14.804], [-4.137, 2.762, 14.792], [-4.942, -0.542, 14.798], [-5.884, -3.708, 14.793], [-5.751, 8.287, 14.806], [-6.731, 5.108, 14.795], [-7.514, 1.822, 14.787], [-8.146, -1.493, 14.798], [-8.941, -4.616, 14.789], [-9.836, 4.121, 14.791], [-10.636, 0.968, 14.811], [-4.497, 9.643, 13.225], [-2.916, 4.16, 13.275], [-3.702, 0.921, 13.272], [-4.483, -2.308, 13.258], [-8.49, 5.492, 13.211], [-5.316, 6.418, 13.26], [-6.095, 3.211, 13.32], [-6.865, -0.016, 13.3], [-7.677, -3.224, 13.195], [-8.464, -6.405, 13.203], [-9.276, 2.283, 13.224], [-10.034, -0.909, 13.287], [0.0, 0.0, 10.092], [-1.586, 5.495, 10.092], [-2.379, 2.289, 10.092], [-3.172, -0.916, 10.092], [-3.965, -4.121, 10.092], [-3.965, 7.784, 10.092], [-4.758, 4.579, 10.092], [-5.552, 1.374, 10.092], [-6.345, -1.832, 10.092], [-7.138, -5.037, 10.092], [-7.931, 3.663, 10.092], [-8.724, 0.458, 10.092], [-1.85, 0.458, 8.551], [-3.437, 5.952, 8.551], [-4.23, 2.747, 8.551], [-5.023, -0.458, 8.551], [-5.816, -3.663, 8.551], [-5.816, 8.242, 8.551], [-6.609, 5.037, 8.551], [-7.402, 1.832, 8.551], [-8.195, -1.374, 8.551], [-8.988, -4.579, 8.551], [-9.781, 4.121, 8.551], [-10.574, 0.916, 8.551], [-4.494, 9.616, 7.0], [-2.908, 4.121, 7.0], [-3.701, 0.916, 7.0], [-4.494, -2.289, 7.0], [-8.46, 5.495, 7.0], [-5.287, 6.41, 7.0], [-6.08, 3.205, 7.0], [-6.873, 0.0, 7.0], [-7.666, -3.205, 7.0], [-8.46, -6.41, 7.0], [-9.252, 2.289, 7.0], [-10.046, -0.916, 7.0]]}, "structure_after_dft": {"cell_A": [[-3.172, 10.989, 0.0], [-7.931, -8.242, 0.0], [0.0, 0.0, 29.827]], "symbols": ["Mo", "S", "S", "Mo", "S", "S", "Mo", "S", "S", "Mo", "S", "S", "Mo", "S", "S", "Mo", "S", "S", "Mo", "S", "S", "Mo", "S", "S", "Mo", "S", "S", "Mo", "S", "S", "Mo", "S", "S", "Mo", "S", "S", "Mo", "S", "S", "S", "S", "S", "S", "S", "S", "S", "S", "S", "S", "S", "S", "Ta", "Ta", "Ta", "Ta", "Ta", "Ta", "Ta", "Ta", "Ta", "Ta", "Ta", "Ta", "S", "S", "S", "S", "S", "S", "S", "S", "S", "S", "S", "S", "S", "S", "S", "S", "S", "S", "S", "S", "S", "S", "S", "S", "Ta", "Ta", "Ta", "Ta", "Ta", "Ta", "Ta", "Ta", "Ta", "Ta", "Ta", "Ta", "S", "S", "S", "S", "S", "S", "S", "S", "S", "S", "S", "S"], "positions_A": [[-13.646, -3.309, 21.119], [-13.65, -1.477, 22.67], [-13.648, -1.482, 19.556], [-15.239, -0.566, 21.113], [-15.244, 1.263, 22.673], [-15.249, 1.264, 19.562], [-16.832, 2.182, 21.12], [-16.828, 4.013, 22.68], [-16.831, 4.015, 19.575], [-12.066, -0.562, 21.112], [-12.069, 1.267, 22.671], [-12.072, 1.27, 19.557], [-13.658, 2.178, 21.118], [-13.651, 4.011, 22.674], [-13.66, 4.003, 19.566], [-15.239, 4.927, 21.124], [-15.233, 6.763, 22.674], [-15.234, 6.754, 19.565], [-10.486, 2.19, 21.116], [-10.482, 4.021, 22.67], [-10.478, 4.02, 19.558], [-12.068, 4.929, 21.111], [-12.066, 6.762, 22.665], [-12.069, 6.759, 19.551], [-13.65, 7.678, 21.112], [-13.654, 9.51, 22.668], [-13.653, 9.513, 19.553], [-7.31, 2.189, 21.125], [-7.307, 4.023, 22.676], [-7.299, 4.02, 19.57], [-8.894, 4.936, 21.115], [-8.898, 6.766, 22.667], [-8.892, 6.765, 19.553], [-10.484, 7.679, 21.107], [-10.49, 9.508, 22.67], [-10.491, 9.518, 19.56], [-12.072, 10.432, 21.114], [-12.074, 12.262, 22.675], [-12.07, 12.272, 19.566], [0.021, 0.004, 16.42], [-1.579, 5.448, 16.319], [-2.337, 2.285, 16.372], [-3.127, -0.887, 16.332], [-3.965, -4.087, 16.268], [-3.938, 7.79, 16.389], [-4.767, 4.585, 16.252], [-5.551, 1.375, 16.197], [-6.315, -1.861, 16.307], [-7.132, -5.083, 16.421], [-7.95, 3.644, 16.277], [-8.733, 0.39, 16.29], [-1.746, 0.503, 14.775], [-3.401, 6.053, 14.796], [-4.062, 2.761, 14.772], [-4.954, -0.537, 14.774], [-5.952, -3.785, 14.789], [-5.678, 8.353, 14.77], [-6.691, 5.091, 14.773], [-7.55, 1.775, 14.762], [-8.175, -1.528, 14.759], [-8.911, -4.658, 14.766], [-9.882, 4.102, 14.771], [-10.639, 1.009, 14.791], [-4.494, 9.65, 13.152], [-2.882, 4.158, 13.243], [-3.681, 0.907, 13.25], [-4.484, -2.343, 13.286], [-8.49, 5.468, 13.205], [-5.286, 6.422, 13.269], [-6.07, 3.192, 13.33], [-6.863, -0.03, 13.27], [-7.679, -3.237, 13.144], [-8.472, -6.417, 13.13], [-9.283, 2.301, 13.183], [-10.029, -0.884, 13.261], [0.0, 0.0, 10.284], [-1.586, 5.495, 10.284], [-2.379, 2.289, 10.284], [-3.172, -0.916, 10.284], [-3.965, -4.121, 10.284], [-3.965, 7.784, 10.284], [-4.758, 4.579, 10.284], [-5.552, 1.374, 10.284], [-6.345, -1.832, 10.284], [-7.138, -5.037, 10.284], [-7.931, 3.663, 10.284], [-8.724, 0.458, 10.284], [-1.85, 0.458, 8.742], [-3.437, 5.952, 8.742], [-4.23, 2.747, 8.742], [-5.023, -0.458, 8.742], [-5.816, -3.663, 8.742], [-5.816, 8.242, 8.742], [-6.609, 5.037, 8.742], [-7.402, 1.832, 8.742], [-8.195, -1.374, 8.742], [-8.988, -4.579, 8.742], [-9.781, 4.121, 8.742], [-10.574, 0.916, 8.742], [-4.494, 9.616, 7.193], [-2.908, 4.121, 7.193], [-3.701, 0.916, 7.193], [-4.494, -2.289, 7.193], [-8.46, 5.495, 7.193], [-5.287, 6.41, 7.193], [-6.08, 3.205, 7.193], [-6.873, 0.0, 7.193], [-7.666, -3.205, 7.193], [-8.46, -6.41, 7.193], [-9.252, 2.289, 7.193], [-10.046, -0.916, 7.193]]}}, {"contact_thickness": "2 layers", "contact_strains": [0.0271, 0.0271], "area_A2": 165.59, "weight": 0.411, "values": {"electron_barrier_eV": 1.162, "hole_barrier_eV": 0.915, "work_function_of_slab_underside_eV": 5.211, "work_function_of_bare_top_face_eV": 5.431, "vacuum_level_change_on_adding_sheet_eV": -0.041, "rigid_work_of_separation_J_per_m2": 0.294, "spacing_between_outer_planes_A": 3.277}, "largest_force_eV_per_A": 0.033, "structure_from_learned_potential": {"cell_A": [[-1.586, -13.736, 0.0], [11.103, -8.242, 0.0], [0.0, 0.0, 29.661]], "symbols": ["Mo", "S", "S", "Mo", "S", "S", "Mo", "S", "S", "Mo", "S", "S", "Mo", "S", "S", "Mo", "S", "S", "Mo", "S", "S", "Mo", "S", "S", "Mo", "S", "S", "Mo", "S", "S", "Mo", "S", "S", "Mo", "S", "S", "Mo", "S", "S", "Mo", "S", "S", "Mo", "S", "S", "Mo", "S", "S", "Mo", "S", "S", "Mo", "S", "S", "Mo", "S", "S", "S", "S", "S", "S", "S", "S", "S", "S", "S", "S", "S", "S", "S", "S", "S", "S", "Ta", "Ta", "Ta", "Ta", "Ta", "Ta", "Ta", "Ta", "Ta", "Ta", "Ta", "Ta", "Ta", "Ta", "Ta", "Ta", "S", "S", "S", "S", "S", "S", "S", "S", "S", "S", "S", "S", "S", "S", "S", "S", "S", "S", "S", "S", "S", "S", "S", "S", "S", "S", "S", "S", "S", "S", "S", "S", "Ta", "Ta", "Ta", "Ta", "Ta", "Ta", "Ta", "Ta", "Ta", "Ta", "Ta", "Ta", "Ta", "Ta", "Ta", "Ta", "S", "S", "S", "S", "S", "S", "S", "S", "S", "S", "S", "S", "S", "S", "S", "S"], "positions_A": [[6.463, -28.121, 21.102], [6.464, -26.289, 22.659], [6.471, -26.285, 19.549], [4.879, -25.374, 21.1], [4.877, -23.543, 22.658], [4.877, -23.541, 19.545], [3.291, -22.628, 21.1], [3.291, -20.795, 22.658], [3.289, -20.79, 19.55], [11.224, -30.87, 21.099], [11.222, -29.039, 22.658], [11.221, -29.037, 19.542], [9.636, -28.126, 21.103], [9.638, -26.292, 22.661], [9.64, -26.296, 19.553], [8.053, -25.375, 21.104], [8.05, -23.543, 22.661], [8.055, -23.543, 19.546], [6.464, -22.63, 21.102], [6.464, -20.797, 22.659], [6.464, -20.802, 19.546], [4.879, -19.882, 21.102], [4.88, -18.048, 22.658], [4.886, -18.049, 19.547], [3.294, -17.134, 21.101], [3.292, -15.302, 22.658], [3.292, -15.304, 19.544], [12.807, -28.121, 21.102], [12.81, -26.29, 22.659], [12.812, -26.288, 19.547], [11.224, -25.376, 21.103], [11.222, -23.544, 22.66], [11.218, -23.541, 19.549], [9.636, -22.627, 21.104], [9.636, -20.794, 22.66], [9.637, -20.793, 19.549], [8.049, -19.882, 21.101], [8.05, -18.049, 22.657], [8.051, -18.052, 19.545], [6.467, -17.132, 21.1], [6.463, -15.301, 22.658], [6.463, -15.296, 19.544], [4.877, -14.387, 21.101], [4.879, -12.554, 22.657], [4.88, -12.556, 19.545], [3.294, -11.64, 21.101], [3.292, -9.807, 22.657], [3.296, -9.808, 19.544], [12.809, -22.631, 21.102], [12.81, -20.796, 22.659], [12.812, -20.799, 19.552], [11.224, -19.88, 21.102], [11.223, -18.048, 22.656], [11.228, -18.048, 19.543], [9.636, -17.135, 21.099], [9.634, -15.303, 22.658], [9.632, -15.302, 19.549], [7.262, -16.487, 16.238], [4.41, -14.472, 16.131], [1.562, -12.341, 16.045], [-1.137, -10.241, 16.117], [7.5, -13.049, 16.082], [4.817, -10.924, 16.12], [2.103, -8.92, 16.239], [-0.739, -6.925, 16.128], [8.062, -9.63, 16.214], [5.207, -7.627, 16.113], [2.346, -5.487, 16.098], [-0.33, -3.376, 16.124], [8.308, -6.156, 16.065], [5.607, -4.066, 16.123], [2.906, -2.081, 16.209], [0.049, -0.061, 16.114], [8.36, -14.888, 14.663], [5.258, -12.778, 14.695], [2.794, -10.681, 14.649], [0.352, -8.72, 14.636], [8.759, -11.485, 14.674], [6.305, -9.423, 14.629], [3.192, -7.31, 14.664], [0.107, -5.232, 14.691], [9.136, -7.996, 14.662], [6.054, -5.92, 14.696], [3.6, -3.943, 14.668], [1.144, -1.868, 14.628], [7.95, -18.253, 14.644], [5.502, -16.282, 14.641], [2.41, -14.196, 14.658], [-0.69, -12.09, 14.691], [6.353, -14.583, 13.21], [3.5, -12.56, 13.119], [0.785, -10.568, 13.203], [9.212, -16.706, 13.23], [6.743, -11.271, 13.207], [4.059, -9.148, 13.237], [1.201, -7.028, 13.194], [9.454, -13.272, 13.101], [7.147, -7.722, 13.193], [4.304, -5.717, 13.093], [1.584, -3.712, 13.203], [9.992, -9.849, 13.268], [5.937, -18.124, 13.204], [3.253, -16.033, 13.264], [0.405, -13.899, 13.202], [8.656, -20.119, 13.11], [7.138, -16.484, 9.939], [4.362, -14.423, 9.939], [1.586, -12.363, 9.939], [-1.19, -10.302, 9.939], [7.534, -13.05, 9.939], [4.758, -10.989, 9.939], [1.983, -8.929, 9.939], [-0.793, -6.868, 9.939], [7.931, -9.616, 9.939], [5.155, -7.555, 9.939], [2.379, -5.495, 9.939], [-0.396, -3.434, 9.939], [8.327, -6.181, 9.939], [5.552, -4.121, 9.939], [2.776, -2.06, 9.939], [0.0, 0.0, 9.939], [8.327, -14.881, 8.471], [5.552, -12.821, 8.471], [2.776, -10.76, 8.471], [0.0, -8.7, 8.471], [8.724, -11.447, 8.471], [5.948, -9.387, 8.471], [3.172, -7.326, 8.471], [0.396, -5.266, 8.471], [9.12, -8.013, 8.471], [6.345, -5.952, 8.471], [3.569, -3.892, 8.471], [0.793, -1.832, 8.471], [7.931, -18.315, 8.471], [5.155, -16.255, 8.471], [2.379, -14.194, 8.471], [-0.396, -12.134, 8.471], [6.345, -14.652, 7.0], [3.569, -12.592, 7.0], [0.793, -10.531, 7.0], [9.12, -16.713, 7.0], [6.741, -11.218, 7.0], [3.965, -9.158, 7.0], [1.19, -7.097, 7.0], [9.517, -13.279, 7.0], [7.138, -7.784, 7.0], [4.362, -5.724, 7.0], [1.586, -3.663, 7.0], [9.913, -9.844, 7.0], [5.948, -18.086, 7.0], [3.172, -16.026, 7.0], [0.396, -13.965, 7.0], [8.724, -20.147, 7.0]]}, "structure_after_dft": {"cell_A": [[-1.586, -13.736, 0.0], [11.103, -8.242, 0.0], [0.0, 0.0, 29.661]], "symbols": ["Mo", "S", "S", "Mo", "S", "S", "Mo", "S", "S", "Mo", "S", "S", "Mo", "S", "S", "Mo", "S", "S", "Mo", "S", "S", "Mo", "S", "S", "Mo", "S", "S", "Mo", "S", "S", "Mo", "S", "S", "Mo", "S", "S", "Mo", "S", "S", "Mo", "S", "S", "Mo", "S", "S", "Mo", "S", "S", "Mo", "S", "S", "Mo", "S", "S", "Mo", "S", "S", "S", "S", "S", "S", "S", "S", "S", "S", "S", "S", "S", "S", "S", "S", "S", "S", "Ta", "Ta", "Ta", "Ta", "Ta", "Ta", "Ta", "Ta", "Ta", "Ta", "Ta", "Ta", "Ta", "Ta", "Ta", "Ta", "S", "S", "S", "S", "S", "S", "S", "S", "S", "S", "S", "S", "S", "S", "S", "S", "S", "S", "S", "S", "S", "S", "S", "S", "S", "S", "S", "S", "S", "S", "S", "S", "Ta", "Ta", "Ta", "Ta", "Ta", "Ta", "Ta", "Ta", "Ta", "Ta", "Ta", "Ta", "Ta", "Ta", "Ta", "Ta", "S", "S", "S", "S", "S", "S", "S", "S", "S", "S", "S", "S", "S", "S", "S", "S"], "positions_A": [[6.468, -28.122, 20.929], [6.471, -26.289, 22.483], [6.478, -26.287, 19.376], [4.884, -25.376, 20.924], [4.883, -23.547, 22.481], [4.882, -23.544, 19.367], [3.298, -22.628, 20.927], [3.296, -20.796, 22.484], [3.294, -20.791, 19.379], [11.232, -30.872, 20.925], [11.229, -29.041, 22.483], [11.227, -29.042, 19.367], [9.641, -28.129, 20.928], [9.646, -26.296, 22.483], [9.646, -26.301, 19.374], [8.062, -25.376, 20.929], [8.058, -23.545, 22.484], [8.062, -23.546, 19.37], [6.471, -22.634, 20.927], [6.471, -20.802, 22.484], [6.468, -20.807, 19.374], [4.886, -19.883, 20.93], [4.888, -18.05, 22.483], [4.894, -18.053, 19.375], [3.301, -17.136, 20.926], [3.298, -15.306, 22.483], [3.296, -15.307, 19.369], [12.812, -28.121, 20.927], [12.816, -26.29, 22.482], [12.819, -26.29, 19.368], [11.23, -25.377, 20.925], [11.227, -23.546, 22.483], [11.222, -23.541, 19.373], [9.641, -22.626, 20.929], [9.643, -20.794, 22.484], [9.643, -20.792, 19.371], [8.055, -19.883, 20.927], [8.058, -18.051, 22.482], [8.057, -18.054, 19.368], [6.474, -17.133, 20.926], [6.469, -15.302, 22.483], [6.467, -15.298, 19.37], [4.882, -14.388, 20.926], [4.886, -12.557, 22.482], [4.884, -12.56, 19.366], [3.301, -11.642, 20.928], [3.3, -9.809, 22.483], [3.302, -9.811, 19.37], [12.814, -22.633, 20.929], [12.816, -20.799, 22.485], [12.817, -20.802, 19.382], [11.231, -19.88, 20.928], [11.231, -18.049, 22.482], [11.236, -18.05, 19.368], [9.643, -17.138, 20.925], [9.64, -15.306, 22.484], [9.635, -15.305, 19.378], [7.273, -16.496, 16.173], [4.426, -14.461, 16.103], [1.565, -12.351, 16.012], [-1.14, -10.265, 16.085], [7.521, -13.045, 16.026], [4.825, -10.946, 16.09], [2.102, -8.933, 16.177], [-0.729, -6.902, 16.083], [8.057, -9.623, 16.175], [5.205, -7.603, 16.069], [2.363, -5.484, 16.052], [-0.332, -3.386, 16.09], [8.304, -6.164, 16.033], [5.6, -4.079, 16.083], [2.914, -2.074, 16.173], [0.048, -0.047, 16.089], [8.366, -14.885, 14.623], [5.309, -12.788, 14.639], [2.81, -10.739, 14.62], [0.299, -8.724, 14.604], [8.767, -11.441, 14.62], [6.262, -9.411, 14.597], [3.178, -7.313, 14.622], [0.169, -5.223, 14.633], [9.135, -8.003, 14.623], [6.093, -5.914, 14.63], [3.59, -3.901, 14.613], [1.106, -1.862, 14.61], [7.943, -18.308, 14.609], [5.455, -16.29, 14.611], [2.428, -14.198, 14.627], [-0.657, -12.102, 14.638], [6.357, -14.612, 13.157], [3.511, -12.575, 13.074], [0.794, -10.566, 13.154], [9.194, -16.715, 13.195], [6.747, -11.254, 13.151], [4.041, -9.156, 13.201], [1.195, -7.052, 13.14], [9.455, -13.266, 13.074], [7.15, -7.734, 13.139], [4.292, -5.715, 13.061], [1.588, -3.694, 13.141], [9.992, -9.842, 13.205], [5.942, -18.121, 13.141], [3.252, -16.029, 13.2], [0.415, -13.92, 13.158], [8.658, -20.135, 13.062], [7.138, -16.484, 10.202], [4.362, -14.423, 10.202], [1.586, -12.363, 10.202], [-1.19, -10.302, 10.202], [7.534, -13.05, 10.202], [4.758, -10.989, 10.202], [1.983, -8.929, 10.202], [-0.793, -6.868, 10.202], [7.931, -9.616, 10.202], [5.155, -7.555, 10.202], [2.379, -5.495, 10.202], [-0.396, -3.434, 10.202], [8.327, -6.181, 10.202], [5.552, -4.121, 10.202], [2.776, -2.06, 10.202], [0.0, 0.0, 10.202], [8.327, -14.881, 8.726], [5.552, -12.821, 8.726], [2.776, -10.76, 8.726], [0.0, -8.7, 8.726], [8.724, -11.447, 8.726], [5.948, -9.387, 8.726], [3.172, -7.326, 8.726], [0.396, -5.266, 8.726], [9.12, -8.013, 8.726], [6.345, -5.952, 8.726], [3.569, -3.892, 8.726], [0.793, -1.832, 8.726], [7.931, -18.315, 8.726], [5.155, -16.255, 8.726], [2.379, -14.194, 8.726], [-0.396, -12.134, 8.726], [6.345, -14.652, 7.246], [3.569, -12.592, 7.246], [0.793, -10.531, 7.246], [9.12, -16.713, 7.246], [6.741, -11.218, 7.246], [3.965, -9.158, 7.246], [1.19, -7.097, 7.246], [9.517, -13.279, 7.246], [7.138, -7.784, 7.246], [4.362, -5.724, 7.246], [1.586, -3.663, 7.246], [9.913, -9.844, 7.246], [5.948, -18.086, 7.246], [3.172, -16.026, 7.246], [0.396, -13.965, 7.246], [8.724, -20.147, 7.246]]}}], "notes_on_the_results": {"notes": ["in the first cell, the contact's top layer has distorted, by up to 0.18 Å, as in a charge density wave that fits this cell or by the sheet's pull, while the slab's bottom was held flat, so the barriers include any change that this makes in the contact", "in the second cell, the contact's top layer has distorted, by up to 0.29 Å, as in a charge density wave that fits this cell or by the sheet's pull, while the slab's bottom was held flat, so the barriers include any change that this makes in the contact"]}, "run_times": ["starting structure from the learned potential PET-MAD, 2 runs (111 to 153 atoms): 58 to 115 s each on 16 vCPUs (AMD EPYC).", "r²SCAN+rVV10 relaxation in our DFT code, 2 runs (111 to 153 atoms): 806 to 1,736 s each on 60 vCPUs (AMD EPYC).", "r²SCAN+rVV10 single point in our DFT code, 2 runs (111 to 153 atoms): 202 to 211 s each on 60 vCPUs (AMD EPYC, Intel Xeon).", "r²SCAN+rVV10 single points on the whole and its two parts in our DFT code, 2 runs (111 to 153 atoms): 110 to 171 s each on 60 vCPUs (AMD EPYC).", "single point in r²SCAN+rVV10, in our DFT code (72 atoms): 292 s on 16 vCPUs (Intel Xeon).", "single point in r²SCAN+rVV10, in our DFT code (96 atoms): 153 s on 32 vCPUs (Intel Xeon)."]}